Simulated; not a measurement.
{"formula": "C15H15NO8", "space_group": "P-1", "property": "point defect", "of": {"defect": "C vacancy", "site_is_one_of": [["C", "2i", 0.0392, 0.0692, 0.2931], ["C", "2i", 0.0874, 0.9782, 0.1975], ["C", "2i", 0.1071, 0.752, 0.888], ["C", "2i", 0.1365, 0.6329, 0.9923], ["C", "2i", 0.144, 0.5341, 0.656], ["C", "2i", 0.1679, 0.8227, 0.6895], ["C", "2i", 0.171, 0.4119, 0.5912], ["C", "2i", 0.2009, 0.6928, 0.6156], ["C", "2i", 0.2184, 0.7198, 0.7949], ["C", "2i", 0.2546, 0.4504, 0.4848], ["C", "2i", 0.2828, 0.7288, 0.5079], ["C", "2i", 0.2948, 0.8836, 0.1625], ["C", "2i", 0.31, 0.6078, 0.4416], ["C", "2i", 0.3314, 0.3818, 0.0843], ["C", "2i", 0.3964, 0.1269, 0.8454]]}, "method": {"name": "DD-RSH-CAM supercell at one k-point, with the atoms held where r²SCAN+rVV10 left them after a search in PBEsol, and corrected for its size", "program": "VASP 6.6.1, with our DFT code for the band gap and the permittivities, and pydefect 0.10.1 for the correction"}, "notes": ["Only the nearest neighbours are listed, so longer bonds may be left out.", "In our tests on nine oxides of Zn, Cd or main-group metals, DD-RSH-CAM's gap was always wider than the measured one, by 0.7 eV on average. So this gap may be too wide, and levels may lie nearer one edge or both than is given.", "The remaining notes are on the crystal's structure and ground state.", "In a crystal of molecules, the gap in r²SCAN+rVV10 was typically 35 to 45% narrower than by G₀W₀ in our tests."], "caution": "Some of these results are doubtful; see the notes after them.", "values": {"host_band_gap_eV": 5.35, "stable_charges": [0], "transition_levels": []}, "structure": {"cell": {"a": 7.743, "b": 7.926, "c": 13.184, "alpha": 75.27, "beta": 75.21, "gamma": 70.94}, "sites": [["C", "2i", 0.0392, 0.0692, 0.2931], ["C", "2i", 0.0874, 0.9782, 0.1975], ["C", "2i", 0.1071, 0.752, 0.888], ["C", "2i", 0.1365, 0.6329, 0.9923], ["C", "2i", 0.144, 0.5341, 0.656], ["C", "2i", 0.1679, 0.8227, 0.6895], ["C", "2i", 0.171, 0.4119, 0.5912], ["C", "2i", 0.2009, 0.6928, 0.6156], ["C", "2i", 0.2184, 0.7198, 0.7949], ["C", "2i", 0.2546, 0.4504, 0.4848], ["C", "2i", 0.2828, 0.7288, 0.5079], ["C", "2i", 0.2948, 0.8836, 0.1625], ["C", "2i", 0.31, 0.6078, 0.4416], ["C", "2i", 0.3314, 0.3818, 0.0843], ["C", "2i", 0.3964, 0.1269, 0.8454], ["H", "2i", 0.0203, 0.7892, 0.1594], ["H", "2i", 0.0704, 0.9664, 0.3637], ["H", "2i", 0.0786, 0.5055, 0.7394], ["H", "2i", 0.1262, 0.1598, 0.2794], ["H", "2i", 0.1284, 0.2889, 0.6227], ["H", "2i", 0.2239, 0.3116, 0.1141], ["H", "2i", 0.253, 0.9169, 0.6521], ["H", "2i", 0.3259, 0.8522, 0.4758], ["H", "2i", 0.3444, 0.6086, 0.7965], ["H", "2i", 0.3328, 0.4572, 0.1422], ["H", "2i", 0.3252, 0.0688, 0.8082], ["H", "2i", 0.3762, 0.6321, 0.3585], ["H", "2i", 0.356, 0.2746, 0.8244], ["H", "2i", 0.3665, 0.0867, 0.9321], ["H", "2i", 0.4665, 0.2875, 0.0635], ["O", "2i", 0.0198, 0.649, 0.0742], ["O", "2i", 0.0164, 0.1422, 0.7825], ["O", "2i", 0.0535, 0.111, 0.101], ["O", "2i", 0.2399, 0.1785, 0.4592], ["O", "2i", 0.2967, 0.5052, 0.9857], ["O", "2i", 0.3447, 0.7684, 0.108], ["O", "2i", 0.3636, 0.3502, 0.3243], ["O", "2i", 0.4069, 0.9457, 0.1948], ["N", "2i", 0.288, 0.3178, 0.4182]], "relaxed_in": "r²SCAN+rVV10", "starting_structure": "a measured one from the Crystallography Open Database"}, "ground_state": {"method": "r²SCAN+rVV10", "program": "our DFT code", "energy_above_hull_meV_per_atom": 325, "magnetic_order": "none"}, "notes_on_the_results": {"notes": ["Charges from +2 to −2 were calculated, in a supercell of 156 atoms whose images lie 9.1 Å apart. There, at one mean-value k-point, away from Γ, VASP relaxed 15 defect structures with PBEsol, and then, with r²SCAN+rVV10, the best at each charge that the defect held. A relaxation stops, often at its first step in the second functional, once it is predicted to gain under 4 meV more in the first or 8 meV in the second, and that gain is counted. One that runs out of steps may have up to 50 meV left. The size correction (after Kumagai and Oba) uses a static permittivity of 2.9 to 3.7 by axis. Of the 15 sites that C has, only three were calculated.", "VASP then ran DD-RSH-CAM on one of the defect's structures and on the perfect cell, with the atoms held. Those are the states that were stable in r²SCAN or might become so, and the hybrid hasn't tested any other charge. The valence-band top is the perfect cell's highest level, moved by r²SCAN's step from its k-point to the true top, and the gap of 5.4 eV is DD-RSH-CAM's by our DFT code. DD-RSH-CAM's share of exact exchange falls from 100% at short range to 37% at long range, which is the inverse of the crystal's electronic permittivity, and is half way between at 0.4 Å.", "The defect is neutral at every Fermi level, with no level found in the gap. No positive state was found to be stable in the gap. No negative state was found to be stable in the gap.", "Counting from the valence-band top, the study from r²SCAN+rVV10's energies, in HSE06's gap of 3.3 eV, has no level in the gap.", "At a charge of 0, one H atom nearby moves 1.5 Å, into the empty site, and then has 1 H at 0.75 Å, while 2 other H atoms move 1.2 to 1.3 Å, and 4 atoms have between them formed 1 H–H bond of 0.75 Å and 1 H–O bond of 0.98 Å.", "At a charge of 0, DD-RSH-CAM leaves a force of 0.9 eV/Å, net of any in the perfect cell, on an atom, so that state might gain up to some tenths of an eV by relaxing.", "It didn't settle on every site, so a lower one may have been missed."], "on_the_method": {"known_error": "This sort of defect wasn't checked systematically, but donors' levels deeper than 0.1 eV were 0.4 eV from measured ones on average, and anion vacancies' 0.2 eV."}}, "run_times": {"this_property": ["Our DFT code, r²SCAN DFPT permittivity and Born charges with their ground state (78 atoms, 24 k-points, further k-points of its own for the field's response): 77 s on 16 vCPUs (Intel Xeon).", "Our DFT code, RPA@r²SCAN dielectric matrix at one q-point with its ground state (78 atoms, 1 k-point, 3,030 empty bands, 100 eV screening cutoff): 2.1 min on 16 vCPUs (Intel Xeon).", "Our DFT code, DD-RSH-CAM single point (78 atoms, 12 k-points): 3.0 min on 32 vCPUs (Intel Xeon).", "Our DFT code, DD-RSH-CAM's screened stand-in single point with band energies (78 atoms, 12 k-points, bands at 3 k-points): 5.2 min on 32 vCPUs (Intel Xeon).", "Our DFT code, r²SCAN single point, 2 runs (78 atoms): 13 s (18 k-points) and 26 s (75 k-points) on 16 vCPUs.", "Our DFT code, r²SCAN single point with band energies, 3 runs (78 atoms): from 31 s (18 k-points, bands at 60 k-points) to 48 s (18 k-points, bands at 96 k-points) on 16 vCPUs (Intel Xeon), summing to 2.0 min.", "Our DFT code, HSE06 single point with band energies (78 atoms, 12 k-points, bands at 3 k-points): 6.3 min on 32 vCPUs (Intel Xeon).", "Our DFT code, r²SCAN DFPT Γ-point phonons, permittivity and Born charges with their ground state (78 atoms, 24 k-points, further k-points of its own for the field's response): 11 min on 16 vCPUs (Intel Xeon).", "pydefect, finite-size charge corrections, 13 runs: 2 to 3 s each on 4 vCPUs, summing to 28 s.", "Its runs, timed or not, include those on the perfect crystal, and the semilocal search for the defect's structures."]}}